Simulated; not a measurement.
{"formula": "CuCrO2", "space_group": "R-3m", "property": "the elastic constants, and the bulk, shear and Young's moduli", "method": {"name": "small strains, starting from the crystal as relaxed in PBE+U (U = 2.8 eV on Cr)", "program": "our DFT code", "run_in": "PBE+U", "as_run": ["Our DFT code strained the relaxed crystal, in PBE+U."], "by_quantity": ["bulk modulus: PBE+U, Hill's mean"], "in_general": "The cell is strained slightly along each independent direction, its atoms are relaxed, and the elastic constants are read from the stresses, in the ground state's own method and magnetic order. The moduli are Hill's means for a dense polycrystal at 0 K. They say how a perfect crystal gives at first, and nothing of when it yields or breaks. Our DFT code, VASP or ABINIT gives the forces and stresses, and our own scripts fit the constants to them. Outside our DFT code they also relax the atoms, and they correct VASP's stress for its cutoff."}, "notes": ["Our DFT code strained the relaxed crystal, in PBE+U."], "structure": {"cell": {"a": 3.035, "c": 17.102}, "sites": [["Cu", "3a", 0, 0, 0], ["Cr", "3b", 0, 0, 0.5], ["O", "6c", 0, 0, 0.1083]], "relaxed_in": "PBE+U (U = 2.8 eV on Cr)", "starting_structure": "a measured one from the Crystallography Open Database"}, "values": {"bulk_modulus_in_GPa": 155, "shear_modulus_in_GPa": 59, "Young's_modulus_in_GPa": 157}, "notes_on_the_results": {"notes": ["Elastic constants in GPa (atoms relaxed under strains of about 1%, x along a and y in the plane of a and b): C₁₁ = 230, C₁₂ = 70.2, C₁₃ = 113, C₃₃ = 428, C₄₄ = 31.0, C₁₄ = −3.0.", "A polycrystal, by Hill's mean: bulk modulus 155 GPa, shear modulus 59.1 GPa, Young's modulus 157 GPa, Poisson's ratio 0.33."]}, "run_times": {"this_calculation": ["Our DFT code, PBE+U relaxation in a fixed cell for the elastic constants, 4 runs (8 atoms, 200 k-points, spin-polarised, 3 steps): 6 to 8 s each on 16 vCPUs (AMD EPYC), summing to 28 s.", "Our DFT code, PBE+U relaxation in a fixed cell for the elastic constants (8 atoms, 200 k-points, spin-polarised, 2 steps): 6 s on 4 vCPUs (AMD EPYC).", "Together these used 7.9 vCPU-minutes."]}}